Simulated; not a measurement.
{"material": "KNbO₃/CaTiO₃ on SrTiO₃(001)", "family": "junctions of perovskite oxides", "design": {"substrate": "SrTiO3", "face": "001", "first": "KNbO3", "second": "CaTiO3"}, "junction": "KNbO₃/CaTiO₃ on SrTiO₃(001)", "structure": "perovskite", "substrate": "SrTiO₃", "face": "(001)", "method": {"program": "dft", "version": "0.2.0 for most permittivities and relaxations of superlattices", "settings": "PAW at 520 eV. Each layer is relaxed in r²SCAN as a strained bulk crystal. Its band edges are those of a dielectric-dependent hybrid, which is PBE0 with its share of exact exchange set once to the inverse of the layer's electronic permittivity in r²SCAN. r²SCAN adds the shifts from a finer k-mesh and from spin–orbit coupling. The potentials at the atoms of an r²SCAN superlattice line up the two layers, whose middles are held while the interfaces relax, and the barriers are the mean of its two interfaces'."}, "check_against_measurements": {"summary": "The barrier for holes was compared with five measured junctions (Schafranek et al., 2011; Treske et al., 2015; Baniecki et al., 2017; Kim et al., 2019; Hoffmann et al., 2026), which are too few for a verdict. Two of the five are photoemission values that their authors think 0.3 and 0.4 eV too small, and two more junctions were left out since laboratories disagree. Its mean error was 0.58 eV in a value, more than the measured values' mean size of 0.34 eV, and 0.43 eV in a change between two junctions, which beats predicting no change (0.73 eV) only through one of the five. Two barriers calculated as 1.1 eV were measured as 0.16 and 0.30 eV, and one calculated as −0.54 eV as 0.15 eV. HSE06, which hadn't been chosen beforehand, did better on the same five, with 0.37 eV in a value and 0.16 eV in a change. The barrier for electrons did worse than predicting no change, with a mean error of 1.2 eV on six junctions, whose values were derived from valence offsets and gaps, or from tunnelling fits that their authors call underestimates (Kim et al., 2017 and 2019; Cho et al., 2021). Alloys and the gaps are unchecked.", "properties": {"barrier for holes": {"bar": "missed, with too few cases, an error in a change of 0.43 eV, against a bar of 0.35 and 0.73 for predicting no change, and an error in a value of 0.58 eV, against a bar of 0.17", "least_change_taken_as_resolved": "0.75 eV"}}, "failed": {"barrier for electrons": "an error in a change of 0.83 eV, against a bar of 0.13 and 0.27 for predicting no change"}}, "warnings": "An alloy is one small ordered cell, the interfaces are undoped, and the atoms don't vibrate. Whether a layer could be grown, or would relax its strain, separate or take another structure, is untested. Each bulk layer keeps a centre of inversion, so a ferroelectric is calculated unpolarised. The superlattice's free planes can polarise. In five junctions with a titanate, barring their moves in the plane changed the r²SCAN line-up by up to 0.05 eV. Relaxed in the DFT code's r²SCAN, eleven alloys' lattice constants lay from 0.1% below to 0.8% above the interpolated ones, so an alloy's strains can be out by that much. Two B cations in equal amounts are in rock-salt order, whose gap may be far from a random alloy's. The layers share an AO plane at one interface and a BO₂ plane at the other, and the barriers are the mean of the two. Those planes leave no charge even where the cations' valences differ, so any electron gas is left out.", "definitions": "The barrier for electrons is the second layer's conduction edge less the first's, and that for holes is the first's valence edge less the second's. Of the four methods, the last is the result, and the only one that the check against measurements speaks of. The substrate only sets the lattice in the plane. Strain is positive under tension, against a lattice that in an alloy is interpolated linearly between calculated ones.", "barriers_from_the_first_layer_into_the_second_eV": {"r²SCAN": {"electrons": 0.606, "holes": 0.083}, "HSE06": {"electrons": 0.844, "holes": 0.057}, "dielectric-dependent hybrid": {"electrons": 0.772, "holes": 0.041}, "that hybrid with spin–orbit coupling": {"electrons": 0.809, "holes": 0.042}}, "calculated_alignment": "between straddling and staggered, as one barrier is under 0.1 eV", "layers": [{"material": "KNbO₃", "is_an_ordered_model_of_an_alloy": false, "strains_along_the_cell_vectors_in_the_plane_percent": [-2.26, -2.26], "principal_strains_in_the_plane_percent": [-2.26, -2.26], "strain_along_the_growth_percent": 0.91, "mean_bonds_A": {"Nb–O": 1.974}, "mean_B_O_B_angles_degrees": {"in the plane": 179.7, "across the plane": 179.9}, "electronic_permittivity_r2scan": 5.63, "share_of_exact_exchange": 0.178, "orbitals_of_the_edges_r2scan": {"valence": {"O 2p": 0.999}, "conduction": {"Nb 4d": 1.0}}, "gap_eV": {"r²SCAN": 2.002, "HSE06": 2.894, "dielectric-dependent hybrid": 3.028, "that hybrid with spin–orbit coupling": 2.983}, "structure_before_relaxing_A": {"symbols": ["O", "O", "O", "O", "O", "O", "O", "O", "O", "O", "O", "O", "Nb", "Nb", "Nb", "Nb", "K", "K", "K", "K"], "cell": [[5.524, 0.0, 0.0], [0.0, 5.524, 0.0], [0.0, 0.0, 8.102603]], "positions": [[1.2429, 1.5191, -0.202594], [4.0049, 1.2429, 0.202594], [1.5191, 4.2811, -0.202594], [4.2811, 4.0049, 0.202594], [0.276161, 0.0, 2.025651], [2.485839, 2.762, 2.025651], [1.2429, 1.5191, 4.253895], [4.0049, 1.2429, 3.848708], [1.5191, 4.2811, 4.253895], [4.2811, 4.0049, 3.848708], [-0.276161, 0.0, 6.076952], [3.038161, 2.762, 6.076952], [0.0, 0.0, 0.0], [2.762, 2.762, 0.0], [0.0, 0.0, 4.051302], [2.762, 2.762, 4.051302], [2.762, 0.0, 2.025651], [0.0, 2.762, 2.025651], [2.762, 0.0, 6.076952], [0.0, 2.762, 6.076952]]}, "structure_after_relaxing_A": {"symbols": ["O", "O", "O", "O", "O", "O", "O", "O", "O", "O", "O", "O", "Nb", "Nb", "Nb", "Nb", "K", "K", "K", "K"], "cell": [[5.524, 0.0, 0.0], [0.0, 5.524, 0.0], [0.0, 0.0, 8.064634]], "positions": [[1.378053, 1.383935, 8.0637], [4.140053, 1.378065, 0.000934], [1.383947, 4.145935, 8.0637], [4.145947, 4.140065, 0.000934], [0.001094, 0.00026, 2.016159], [2.760906, 2.76226, 2.016159], [1.378053, 1.383935, 4.033251], [4.140053, 1.378065, 4.031383], [1.383947, 4.145935, 4.033251], [4.145947, 4.140065, 4.031383], [5.522906, -0.00026, 6.048476], [2.763094, 2.76174, 6.048476], [0.0, -0.0, 0.0], [2.762, 2.762, 0.0], [0.0, -0.0, 4.032317], [2.762, 2.762, 4.032317], [2.762119, 2.6e-05, 2.016159], [-0.000119, 2.762026, 2.016159], [2.761881, -2.6e-05, 6.048476], [0.000119, 2.761974, 6.048476]]}}, {"material": "CaTiO₃", "is_an_ordered_model_of_an_alloy": false, "strains_along_the_cell_vectors_in_the_plane_percent": [2.28, 2.28], "principal_strains_in_the_plane_percent": [2.28, 2.28], "strain_along_the_growth_percent": -1.46, "mean_bonds_A": {"Ti–O": 1.975}, "mean_B_O_B_angles_degrees": {"in the plane": 156.4, "across the plane": 153.1}, "electronic_permittivity_r2scan": 5.69, "share_of_exact_exchange": 0.176, "orbitals_of_the_edges_r2scan": {"valence": {"O 2p": 0.993}, "conduction": {"O 2p": 0.022, "Ti 3d": 0.977}}, "gap_eV": {"r²SCAN": 2.691, "HSE06": 3.796, "dielectric-dependent hybrid": 3.841, "that hybrid with spin–orbit coupling": 3.834}, "structure_before_relaxing_A": {"symbols": ["O", "O", "O", "O", "O", "O", "O", "O", "O", "O", "O", "O", "Ti", "Ti", "Ti", "Ti", "Ca", "Ca", "Ca", "Ca"], "cell": [[5.524, 0.0, 0.0], [0.0, 5.524, 0.0], [0.0, 0.0, 7.535498]], "positions": [[1.2429, 1.5191, -0.188392], [4.0049, 1.2429, 0.188392], [1.5191, 4.2811, -0.188392], [4.2811, 4.0049, 0.188392], [0.276194, 0.0, 1.883874], [2.485806, 2.762, 1.883874], [1.2429, 1.5191, 3.956141], [4.0049, 1.2429, 3.579357], [1.5191, 4.2811, 3.956141], [4.2811, 4.0049, 3.579357], [-0.276194, 0.0, 5.651623], [3.038194, 2.762, 5.651623], [0.0, 0.0, 0.0], [2.762, 2.762, 0.0], [0.0, 0.0, 3.767749], [2.762, 2.762, 3.767749], [2.762, 0.0, 1.883874], [0.0, 2.762, 1.883874], [2.762, 0.0, 5.651623], [0.0, 2.762, 5.651623]]}, "structure_after_relaxing_A": {"symbols": ["O", "O", "O", "O", "O", "O", "O", "O", "O", "O", "O", "O", "Ti", "Ti", "Ti", "Ti", "Ca", "Ca", "Ca", "Ca"], "cell": [[5.524, 0.0, 0.0], [0.0, 5.524, 0.0], [0.0, 0.0, 7.526673]], "positions": [[1.194969, 1.569515, 7.216688], [3.956969, 1.192485, 0.309985], [1.567031, 4.331515, 7.216688], [4.329031, 3.954485, 0.309985], [0.437428, 0.104485, 1.881668], [2.324572, 2.866485, 1.881668], [1.194969, 1.569515, 4.073322], [3.956969, 1.192485, 3.453351], [1.567031, 4.331515, 4.073322], [4.329031, 3.954485, 3.453351], [5.086572, -0.104485, 5.645005], [3.199428, 2.657515, 5.645005], [0.0, -0.0, 0.0], [2.762, 2.762, 0.0], [0.0, -0.0, 3.763337], [2.762, 2.762, 3.763337], [2.803752, -0.211277, 1.881668], [-0.041752, 2.550723, 1.881668], [2.720248, 0.211277, 5.645005], [0.041752, 2.973277, 5.645005]]}}], "superlattice": {"thicknesses_A": {"CaTiO₃": 20.7, "KNbO₃": 26.2}, "atoms_held": [1, 3, 6, 8, 11, 14, 17, 20, 23, 26, 29, 31, 34, 36, 39, 42, 45, 48, 51, 53, 56, 59, 63, 66, 70, 73, 76, 79, 82, 85, 89, 92, 95, 98, 102, 105, 108, 111, 115, 118], "structure_before_relaxing_A": {"symbols": ["O", "O", "O", "O", "O", "O", "O", "O", "O", "O", "O", "O", "O", "O", "O", "O", "O", "O", "O", "O", "O", "O", "O", "O", "O", "O", "O", "O", "O", "O", "O", "O", "O", "Ti", "Ti", "Ti", "Ti", "Ti", "Ti", "Ti", "Ti", "Ti", "Ti", "Ti", "Ca", "Ca", "Ca", "Ca", "Ca", "Ca", "Ca", "Ca", "Ca", "Ca", "Ca", "O", "O", "O", "O", "O", "O", "O", "O", "O", "O", "O", "O", "O", "O", "O", "O", "O", "O", "O", "O", "O", "O", "O", "O", "O", "O", "O", "O", "O", "O", "O", "O", "O", "O", "O", "O", "O", "O", "O", "Nb", "Nb", "Nb", "Nb", "Nb", "Nb", "Nb", "Nb", "Nb", "Nb", "Nb", "Nb", "Nb", "K", "K", "K", "K", "K", "K", "K", "K", "K", "K", "K", "K", "K"], "cell": [[5.524, 0.0, 0.0], [0.0, 5.524, 0.0], [0.0, 0.0, 46.908411]], "positions": [[1.194969, 1.569515, 46.598426], [1.194969, 1.569515, 7.216688], [1.194969, 1.569515, 14.743361], [3.956969, 1.192485, 7.836658], [3.956969, 1.192485, 15.363331], [1.567031, 4.331515, 46.598426], [1.567031, 4.331515, 7.216688], [1.567031, 4.331515, 14.743361], [4.329031, 3.954485, 7.836658], [4.329031, 3.954485, 15.363331], [0.437428, 0.104485, 1.881668], [0.437428, 0.104485, 9.408341], [0.437428, 0.104485, 16.935014], [2.324572, 2.866485, 1.881668], [2.324572, 2.866485, 9.408341], [2.324572, 2.866485, 16.935014], [1.194969, 1.569515, 4.073322], [1.194969, 1.569515, 11.599995], [1.194969, 1.569515, 19.126668], [3.956969, 1.192485, 3.453351], [3.956969, 1.192485, 10.980024], [3.956969, 1.192485, 18.506697], [1.567031, 4.331515, 4.073322], [1.567031, 4.331515, 11.599995], [1.567031, 4.331515, 19.126668], [4.329031, 3.954485, 3.453351], [4.329031, 3.954485, 10.980024], [4.329031, 3.954485, 18.506697], [5.086572, 5.419515, 5.645005], [5.086572, 5.419515, 13.171678], [3.199428, 2.657515, 5.645005], [3.199428, 2.657515, 13.171678], [3.199428, 2.657515, 20.698351], [0.0, 0.0, -0.0], [0.0, 0.0, 7.526673], [0.0, 0.0, 15.053346], [2.762, 2.762, 7.526673], [2.762, 2.762, 15.053346], [0.0, 0.0, 3.763337], [0.0, 0.0, 11.29001], [0.0, 0.0, 18.816683], [2.762, 2.762, 3.763337], [2.762, 2.762, 11.29001], [2.762, 2.762, 18.816683], [2.803752, 5.312723, 1.881668], [2.803752, 5.312723, 9.408341], [2.803752, 5.312723, 16.935014], [5.482248, 2.550723, 1.881668], [5.482248, 2.550723, 9.408341], [5.482248, 2.550723, 16.935014], [2.720248, 0.211277, 5.645005], [2.720248, 0.211277, 13.171678], [0.041752, 2.973277, 5.645005], [0.041752, 2.973277, 13.171678], [0.041752, 2.973277, 20.698351], [1.378053, 1.383935, 22.713575], [1.378053, 1.383935, 30.778209], [1.378053, 1.383935, 38.842843], [4.140053, 1.378065, 22.715443], [4.140053, 1.378065, 30.780077], [4.140053, 1.378065, 38.844711], [4.140053, 1.378065, 0.000934], [1.383947, 4.145935, 22.713575], [1.383947, 4.145935, 30.778209], [1.383947, 4.145935, 38.842843], [4.145947, 4.140065, 22.715443], [4.145947, 4.140065, 30.780077], [4.145947, 4.140065, 38.844711], [4.145947, 4.140065, 0.000934], [0.001094, 0.00026, 24.730668], [0.001094, 0.00026, 32.795302], [0.001094, 0.00026, 40.859936], [2.760906, 2.76226, 24.730668], [2.760906, 2.76226, 32.795302], [2.760906, 2.76226, 40.859936], [1.378053, 1.383935, 26.74776], [1.378053, 1.383935, 34.812394], [1.378053, 1.383935, 42.877028], [4.140053, 1.378065, 26.745892], [4.140053, 1.378065, 34.810526], [4.140053, 1.378065, 42.87516], [1.383947, 4.145935, 26.74776], [1.383947, 4.145935, 34.812394], [1.383947, 4.145935, 42.877028], [4.145947, 4.140065, 26.745892], [4.145947, 4.140065, 34.810526], [4.145947, 4.140065, 42.87516], [5.522906, 5.52374, 20.698351], [5.522906, 5.52374, 28.762985], [5.522906, 5.52374, 36.827619], [5.522906, 5.52374, 44.892253], [2.763094, 2.76174, 28.762985], [2.763094, 2.76174, 36.827619], [2.763094, 2.76174, 44.892253], [0.0, 0.0, 22.714509], [0.0, 0.0, 30.779143], [0.0, 0.0, 38.843777], [2.762, 2.762, 22.714509], [2.762, 2.762, 30.779143], [2.762, 2.762, 38.843777], [2.762, 2.762, -0.0], [0.0, 0.0, 26.746826], [0.0, 0.0, 34.81146], [0.0, 0.0, 42.876094], [2.762, 2.762, 26.746826], [2.762, 2.762, 34.81146], [2.762, 2.762, 42.876094], [2.762119, 2.6e-05, 24.730668], [2.762119, 2.6e-05, 32.795302], [2.762119, 2.6e-05, 40.859936], [5.523881, 2.762026, 24.730668], [5.523881, 2.762026, 32.795302], [5.523881, 2.762026, 40.859936], [2.761881, 5.523974, 20.698351], [2.761881, 5.523974, 28.762985], [2.761881, 5.523974, 36.827619], [2.761881, 5.523974, 44.892253], [0.000119, 2.761974, 28.762985], [0.000119, 2.761974, 36.827619], [0.000119, 2.761974, 44.892253]]}, "structure_after_relaxing_A": {"symbols": ["O", "O", "O", "O", "O", "O", "O", "O", "O", "O", "O", "O", "O", "O", "O", "O", "O", "O", "O", "O", "O", "O", "O", "O", "O", "O", "O", "O", "O", "O", "O", "O", "O", "Ti", "Ti", "Ti", "Ti", "Ti", "Ti", "Ti", "Ti", "Ti", "Ti", "Ti", "Ca", "Ca", "Ca", "Ca", "Ca", "Ca", "Ca", "Ca", "Ca", "Ca", "Ca", "O", "O", "O", "O", "O", "O", "O", "O", "O", "O", "O", "O", "O", "O", "O", "O", "O", "O", "O", "O", "O", "O", "O", "O", "O", "O", "O", "O", "O", "O", "O", "O", "O", "O", "O", "O", "O", "O", "O", "Nb", "Nb", "Nb", "Nb", "Nb", "Nb", "Nb", "Nb", "Nb", "Nb", "Nb", "Nb", "Nb", "K", "K", "K", "K", "K", "K", "K", "K", "K", "K", "K", "K", "K"], "cell": [[5.524, 0.0, 0.0], [0.0, 5.524, 0.0], [0.0, 0.0, 46.908411]], "positions": [[1.240949, 1.508664, 46.819793], [1.194969, 1.569515, 7.216688], [1.155459, 1.552297, 14.724487], [3.956969, 1.192485, 7.836658], [3.939054, 1.140226, 15.345958], [1.500247, 4.291936, 46.813875], [1.567031, 4.331515, 7.216688], [1.595791, 4.31521, 14.747832], [4.329031, 3.954485, 7.836658], [4.324623, 3.909197, 15.371097], [0.377732, 0.065832, 1.908485], [0.437428, 0.104485, 9.408341], [0.409142, 0.123601, 16.926887], [2.372729, 2.852074, 1.925894], [2.324572, 2.866485, 9.408341], [2.337898, 2.823507, 16.922196], [1.139342, 1.564116, 4.078674], [1.194969, 1.569515, 11.599995], [1.13542, 1.604505, 19.065055], [3.934933, 1.130625, 3.48124], [3.956969, 1.192485, 10.980024], [3.952885, 1.279289, 18.529404], [1.618857, 4.33057, 4.09102], [1.567031, 4.331515, 11.599995], [1.413341, 4.246331, 18.963328], [4.354023, 3.892766, 3.486672], [4.329031, 3.954485, 10.980024], [4.246973, 4.034133, 18.570991], [5.076792, 5.395579, 5.656207], [5.086572, 5.419515, 13.171678], [3.206064, 2.629214, 5.658574], [3.199428, 2.657515, 13.171678], [3.037056, 2.770336, 20.768454], [0.050881, -0.106686, 0.034269], [0.0, 0.0, 7.526673], [-0.02283, 0.114285, 15.036361], [2.762, 2.762, 7.526673], [2.786192, 2.860036, 15.041421], [-0.036919, 0.109985, 3.796363], [0.0, 0.0, 11.29001], [0.03055, -0.083687, 18.781878], [2.793227, 2.877263, 3.791332], [2.762, 2.762, 11.29001], [2.703509, 2.645584, 18.78963], [2.768278, 5.347336, 1.880342], [2.803752, 5.312723, 9.408341], [2.791532, 5.315647, 16.960626], [5.525123, 2.585072, 1.881652], [5.482248, 2.550723, 9.408341], [5.486065, 2.593479, 16.99799], [2.714135, 0.247417, 5.655048], [2.720248, 0.211277, 13.171678], [0.044572, 3.006688, 5.653446], [0.041752, 2.973277, 13.171678], [-0.042593, 2.927052, 20.635553], [1.18608, 1.565489, 22.519702], [1.378053, 1.383935, 30.778209], [1.412597, 1.377726, 38.840112], [3.964795, 1.195898, 22.817257], [4.140053, 1.378065, 30.780077], [4.162862, 1.402233, 38.854538], [4.035698, 1.27982, 0.281336], [1.502277, 4.244942, 22.663672], [1.383947, 4.145935, 30.778209], [1.41553, 4.152216, 38.839492], [4.335546, 3.942741, 22.782179], [4.145947, 4.140065, 30.780077], [4.161633, 4.124587, 38.854476], [4.262994, 4.055676, 0.274296], [0.063983, 0.017463, 24.742073], [0.001094, 0.00026, 32.795302], [0.023949, -0.002869, 40.835392], [2.721785, 2.747629, 24.740529], [2.760906, 2.76226, 32.795302], [2.74281, 2.760058, 40.876587], [1.38495, 1.395568, 26.780193], [1.378053, 1.383935, 34.812394], [1.401455, 1.355056, 42.922509], [4.17237, 1.412496, 26.747181], [4.140053, 1.378065, 34.810526], [4.140802, 1.364117, 42.84838], [1.395996, 4.159164, 26.77517], [1.383947, 4.145935, 34.812394], [1.375614, 4.11748, 42.920914], [4.132337, 4.172651, 26.730629], [4.145947, 4.140065, 34.810526], [4.15612, 4.122183, 42.848944], [5.354964, 5.41905, 20.788245], [5.519079, 5.523536, 28.767169], [5.522906, 5.52374, 36.827619], [5.438454, 5.518607, 44.898632], [2.775847, 2.765801, 28.768214], [2.763094, 2.76174, 36.827619], [2.870995, 2.753382, 44.92215], [-0.019575, 0.075901, 22.714432], [0.0, 0.0, 30.779143], [-0.03881, -0.002329, 38.908988], [2.790955, 2.824094, 22.716598], [2.762, 2.762, 30.779143], [2.723435, 2.760212, 38.775392], [2.74426, 2.670724, -0.083896], [0.006881, -0.048755, 26.754048], [0.0, 0.0, 34.81146], [-0.009092, 0.033776, 42.997916], [2.764251, 2.710325, 26.755017], [2.762, 2.762, 34.81146], [2.763316, 2.795063, 42.777672], [2.765404, -0.019826, 24.779264], [2.762119, 2.6e-05, 32.795302], [2.754833, 0.007231, 40.860368], [5.539205, 2.759355, 24.770307], [5.523881, 2.762026, 32.795302], [5.519046, 2.765109, 40.859983], [2.745459, 5.566434, 20.695295], [2.76564, 5.513752, 28.772489], [2.761881, 5.523974, 36.827619], [2.764842, 5.516527, 44.889751], [0.003279, 2.752616, 28.772249], [0.000119, 2.761974, 36.827619], [0.009944, 2.771941, 44.889596]]}}, "run_times": ["r²SCAN relaxation of a strained layer in the DFT code, 4 runs (20 atoms): 18 to 36 s each on 16 vCPUs (AMD EPYC).", "r²SCAN bands and permittivity of a strained layer in the DFT code, 2 runs (20 atoms): 64 to 104 s each on 16 vCPUs (AMD EPYC, Intel Xeon).", "r²SCAN, HSE06, dielectric-dependent hybrid and spin–orbit levels of a strained layer in the DFT code, 2 runs (20 atoms): 104 to 117 s each on 16 vCPUs (AMD EPYC, Intel Xeon).", "r²SCAN relaxation of the superlattice (120 atoms): 506 s on 16 vCPUs (Intel Xeon)."]}